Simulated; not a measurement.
{"formula": "Ba3As2P4O16", "space_group": "C2/c", "property": "point defect", "of": {"defect": "O vacancy", "site": ["O", "8f", 0.1823, 0.1588, 0.4561]}, "method": {"name": "HSE06 supercell at one k-point, with the atoms held where r²SCAN left them after a search in PBEsol, and corrected for its size", "program": "VASP 6.6.1, with our DFT code for the band gap and the permittivities, and pydefect 0.10.1 for the correction", "known_error": "Seven anion vacancies' levels were 0.5 eV from measured ones on average."}, "notes": ["Only the nearest neighbours are listed, so longer bonds may be left out.", "The remaining notes are on the crystal's structure and ground state.", "The gap in r²SCAN is typically 20 to 30% too narrow, by our tests."], "caution": "Some of these results are doubtful; see the notes after them.", "structure": {"cell": {"a": 20.761, "b": 8.51, "c": 8.934, "beta": 107.73}, "sites": [["Ba", "4e", 0, 0.0321, 0.25], ["Ba", "8f", 0.2125, 0.0695, 0.7742], ["As", "8f", 0.0946, 0.4818, 0.6779], ["P", "8f", 0.1185, 0.2011, 0.0099], ["P", "8f", 0.1413, 0.3057, 0.4436], ["O", "8f", 0.0657, 0.2972, 0.3834], ["O", "8f", 0.0838, 0.07, 0.072], ["O", "8f", 0.0844, 0.3641, 0.0389], ["O", "8f", 0.1027, 0.1924, 0.8319], ["O", "8f", 0.163, 0.381, 0.6169], ["O", "8f", 0.1647, 0.4337, 0.339], ["O", "8f", 0.1823, 0.1588, 0.4561], ["O", "8f", 0.1945, 0.2054, 0.0928]], "relaxed_in": "r²SCAN", "starting_structure": "a guess, made by putting other elements into another crystal's structure, and relaxing or resizing it with learned potentials"}, "values": {"host_band_gap_eV": 6.17, "stable_charges": [2, 1, 0], "further_charges_may_be_stable": true, "transition_levels": [{"charges": "+2/+1", "above_valence_band_eV": 2.81, "below_conduction_band_eV": 3.36}, {"charges": "+1/0", "above_valence_band_eV": 2.89, "below_conduction_band_eV": 3.28}]}, "ground_state": {"method": "r²SCAN", "program": "our DFT code", "energy_above_hull_meV_per_atom": 0, "magnetic_order": "none"}, "notes_on_the_results": {"notes": ["Charges from +2 to 0 were calculated, in a supercell of 100 atoms whose images lie 11.2 Å apart. There, at one mean-value k-point, away from Γ, VASP relaxed eight defect structures with PBEsol, and then, with r²SCAN, the best at each charge that the defect held. A relaxation stops, often at its first step in the second functional, once it is predicted to gain under 4 meV more in the first or 8 meV in the second, and that gain is counted. One that runs out of steps may have up to 50 meV left. The size correction (after Kumagai and Oba) uses a static permittivity of 7.0 to 10.0 by axis. Of three sites it is on the one that is lowest at a charge of +2, by 0.84 and 0.89 eV in PBEsol. Its other charges were started only there, and on another site its levels may differ. Of the eight sites that O has, only three were calculated.", "VASP then ran HSE06 on three of the defect's structures and on the perfect cell, with the atoms held. Those are the states that were stable in r²SCAN or might become so, and the hybrid hasn't tested any other charge. The valence-band top is the perfect cell's highest level, moved by r²SCAN's step from its k-point to the true top, and the gap of 6.2 eV is HSE06's by our DFT code.", "As the Fermi level rises through the gap, the defect's charge goes from +2 to +1, then 0. (+2/+1) lies 2.81 eV above the valence-band top and 3.36 eV below the conduction-band bottom. (+1/0) lies 2.89 eV above the valence-band top and 3.28 eV below the conduction-band bottom. No negative state was found to be stable in the gap.", "Counting from the valence-band top, the study from r²SCAN's energies, in the same gap, has (+2/0) at 2.74 eV.", "At a charge of +2, one P atom nearby moves 1.4 Å away from the site, and then has 4 O at 1.47 to 1.59 Å. At a charge of +1, with one unpaired electron and 76% of the atoms' spin on one As, one P atom nearby moves 1.1 Å away from the site, and then has 4 O at 1.49 to 1.62 Å. At a charge of 0, its nearest P (at first 1.50 Å away) moves about 0.2 Å inwards.", "No run was made at a negative charge, since the search stops where PBEsol shows no level of the defect's own for more electrons, so such a state isn't ruled out.", "The charge +1 is stable by only 0.04 eV, which is within this method's error, so it may not be stable at all. HSE06 often makes so wide a gap too narrow, by a few tenths of an eV or, in the widest, by over 2 eV, so levels may lie further from one edge or both than is given, and one just inside the true gap may be missed."]}, "run_times": {"this_property": ["Our DFT code, r²SCAN single point (50 atoms, 15 k-points): 16 s on 16 vCPUs (Intel Xeon).", "Our DFT code, HSE06 single point with band energies (50 atoms, 9 k-points, bands at 3 k-points): 8.6 min on 16 vCPUs (Intel Xeon).", "Our DFT code, r²SCAN single point with band energies (50 atoms, 36 k-points, bands at 4 k-points): 11 s on 16 vCPUs (AMD EPYC).", "Our DFT code, r²SCAN DFPT Γ-point phonons, permittivity and Born charges with their ground state (50 atoms, 15 k-points, further k-points of its own for the field's response): 4.7 min on 16 vCPUs (Intel Xeon).", "pydefect, finite-size charge corrections, 10 runs: 2 to 4 s each on 4 vCPUs (AMD EPYC), summing to 25 s.", "Its runs, timed or not, include those on the perfect crystal, and the semilocal search for the defect's structures."]}}